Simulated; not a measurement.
{"formula": "Bi3GaS6", "space_group": "Cmc2_1", "property": "effective masses", "method": {"name": "r²SCAN+rVV10 without spin–orbit coupling or phonons, as the bare bands' conductivity masses, averaged over each edge's carriers at 300 K", "program": "The DFT code and BoltzTraP2 26.3.1", "known_error": "Without spin–orbit coupling, masses in compounds of Tl, Pb, Bi, Po or At can be far off, and in our tests on two lead chalcogenides were about four times the measured ones or more."}, "notes": ["A carrier's mass is the harmonic mean over directions.", "The distance to the next band is the least at one k-point, among the states within 0.1 eV of the edge.", "Spin–orbit coupling on its heavy atoms can change the masses markedly.", "Coordinates of k are in the reciprocal axes of the conventional cell.", "The remaining notes are on the crystal's structure and ground state.", "Without spin–orbit coupling, the gap in r²SCAN+rVV10 of a compound of Pb, Bi or Po can be far wider than the real one, as it is in PbTe and Bi₂Te₃.", "With spin–orbit coupling a gap in r²SCAN+rVV10 is usually too narrow, so it needn't be nearer the real one than the gap without."], "caution": "Some of these results are doubtful; see the notes after them.", "structure": {"cell": {"a": 10.984, "b": 13.597, "c": 6.538}, "sites": [["Bi", "4a", 0, 0.1019, 0], ["Bi", "8b", 0.1861, 0.3959, 0.0706], ["Ga", "4a", 0, 0.3022, 0.6146], ["S", "4a", 0, 0.2798, 0.2744], ["S", "4a", 0, 0.4553, 0.7572], ["S", "8b", 0.1608, 0.028, 0.2877], ["S", "8b", 0.1639, 0.2353, 0.7826]], "relaxed_in": "r²SCAN+rVV10", "starting_structure": "a calculated one from the Alexandria database"}, "values": {"electron_mass_mₑ": 0.43, "electron_masses_by_direction_mₑ": {"along a": 0.3, "along b": 0.38, "along c": 0.98}, "electron_density_of_states_mass_mₑ": 0.74, "effective_density_of_conduction_states_at_300_K_per_cm3": 1.6e+19, "conduction_bottom_at": "near k = (0, 0, 0.43)", "distance_to_the_next_conduction_band_eV": 0.0, "hole_mass_mₑ": 1.8, "hole_masses_by_direction_mₑ": {"along c": 1.2, "along a": 1.5, "along b": 4.3}, "hole_density_of_states_mass_mₑ": 5.5, "effective_density_of_valence_states_at_300_K_per_cm3": 3.3e+20, "valence_top_at": "zone-boundary point k = (0, 1, 0)", "distance_to_the_next_valence_band_eV": 0.0}, "ground_state": {"method": "r²SCAN+rVV10", "program": "dft", "energy_above_hull_meV_per_atom": 34, "magnetic_order": "none"}, "notes_on_the_results": {"notes": ["HSE06 puts the valence top at zone-boundary point k = (0.5, 0.5, 0.5), so the holes' masses may differ from these."]}, "run_times": {"this_property": ["r²SCAN+rVV10 single point with band energies, 6 runs (20 atoms, 24 k-points): from 15 s (bands at 27 k-points) to 84 s (bands at 320 k-points) on 16 vCPUs (AMD EPYC), summing to 5.9 min.", "r²SCAN+rVV10 single point with band energies (20 atoms, 24 k-points, bands at 1 k-point): 16 s on 4 vCPUs (AMD EPYC).", "BoltzTraP2, band interpolation and Boltzmann transport (20 atoms, 10 bands, 665 irreducible k-points): 12 s on 4 vCPUs (Intel Xeon).", "Together these used 97 vCPU-minutes."]}}